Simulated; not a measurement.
{"formula": "NaAc2OsO6", "space_group": "P2_1/c", "property": "magnetic ground state among collinear orders", "method": {"name": "r²SCAN", "program": "dft", "known_error": "On insulators without a U in our tests, it told rightly whether a magnet has a net moment or is an antiferromagnet in 124 of 135, missed measured ordered moments by 0.4 μB on average, and gave an order to 9 of 22 that really have none."}, "notes": ["The moments are spins alone, and a site's is that within a sphere whose radius is about 0.4 of its atom's shortest bond. That holds only a third to three quarters of a 4d or 5d ion's spin.", "A label such as O1 counts that element's sites, in the structure's order.", "The values with spin–orbit coupling rest on a further run, with no atom moved and the spins started along c. All the others leave it out.", "With spin–orbit coupling a gap in r²SCAN is usually too narrow, so it needn't be nearer the real one than the gap without.", "The magnetic orders were compared without spin–orbit coupling, which is strong on Os, and can change which is lowest."], "caution": "Some of these results are doubtful; see the notes after them.", "structure": {"cell": {"a": 5.771, "b": 5.951, "c": 10.022, "beta": 125.08}, "sites": [["Na", "2a", 0, 0, 0], ["Ac", "4e", 0.2387, 0.0514, 0.749], ["Os", "2d", 0.5, 0, 0.5], ["O", "4e", 0.1818, 0.1857, 0.4585], ["O", "4e", 0.2692, 0.7266, 0.4512], ["O", "4e", 0.3538, 0.0276, 0.2685]], "relaxed_in": "r²SCAN", "starting_structure": "a calculated one from the Alexandria database"}, "values": {"magnetic_order": "antiferromagnetic", "kind_of_order_is_decided_in_this_method": true, "net_moment_μB_per_formula_unit": 0.0, "site_moments_μB": {"Os": [1.37, -1.37], "O1": [0.12, -0.12], "O2": [0.11, -0.11], "O3": [0.11, -0.11]}, "with_spin_orbit": {"sizes_of_spin_moments_μB": {"Os": 1.33}}, "without_it_on_the_same_k_points": {"sizes_of_spin_moments_μB": {"Os": 1.37}}, "list_of_orders": [{"order": "the ground state's order (spins opposed in all of the Os–Os pairs at 5.77 Å, half at 5.83 Å and all at 5.95 Å)", "energy_meV_per_magnetic_atom": -16.6}, {"order": "spins opposed in none of the Os–Os pairs at 5.77 Å, all at 5.83 Å and none at 5.95 Å", "energy_meV_per_magnetic_atom": -15.7}, {"order": "spins opposed in none of the Os–Os pairs at 5.77 Å, half at 5.83 Å and all at 5.95 Å", "energy_meV_per_magnetic_atom": -14.8}, {"order": "spins opposed in all of the Os–Os pairs at 5.77 Å, half at 5.83 Å and none at 5.95 Å", "energy_meV_per_magnetic_atom": -12.7}, {"order": "parallel spins", "energy_meV_per_magnetic_atom": 0}]}, "ground_state": {"method": "r²SCAN", "program": "dft", "energy_above_hull_meV_per_atom": 0}, "notes_on_the_results": {"notes": ["By their coarse meshes of k-points, the list's energies can be several meV off.", "Spins are opposed in all of the Os–Os pairs at 5.77 Å and in half at 5.83 Å. The spins form alternating (1 1 −1) layers, 4.1 Å apart.", "This is the lowest state found from nine collinear starts. The list's distances and energies, per Os, are from rougher runs with fewer k-points, on the structure relaxed from parallel spins. With the full k-points, and relaxed only where that promised a gain, this state lies 16.5 meV per Os below parallel spins. Relaxing this order promised next to no gain, so its structure is the one to which the parallel start relaxed. The list leaves out further states, from −8.1 up.", "The ground state's band edges weren't searched for again with spin–orbit coupling, so its gap with that may be too wide.", "Without a U, the gap in r²SCAN of a compound with moments on an open d shell can be several times too narrow."]}}